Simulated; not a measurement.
{"formula": "CaY2ZrO6", "space_group": "R3", "property": "point defect", "of": {"defect": "Y vacancy", "site": ["Y", "3a", 0, 0, 0.7207]}, "method": {"name": "r²SCAN supercell at one k-point, searched from several starting structures in PBEsol, corrected for its size, and set against HSE06's band edges", "program": "VASP 6.6.1, with our DFT code for the band edges and the permittivity, and pydefect 0.10.1 for the correction", "known_error": "This sort of defect wasn't checked systematically, but donors' levels deeper than 0.1 eV were 0.4 eV from measured ones on average, and anion vacancies' 0.6 eV, and localised holes were up to 0.8 eV too deep; formation energies were 0.5 eV off for Schottky and Frenkel pairs, nearly all in halides, and a like calculation of neutral oxygen vacancies was 0.8 eV off."}, "notes": ["At a charge of −1 or above, the vacancy's holes can bond the anions around it in many ways. So further starting structures brought those anions together, or moved one towards the empty site. The most promising new structures, if any, were also relaxed in r²SCAN, and count where it finds them clearly lower. A still lower one isn't ruled out.", "The remaining notes are on the crystal's structure and ground state.", "The gap in r²SCAN is typically 20 to 30% too narrow, by our tests."], "caution": "Some of these results are doubtful; see the notes after them.", "structure": {"cell": {"a": 5.707, "c": 14.949}, "sites": [["Ca", "3a", 0, 0, 0], ["Y", "3a", 0, 0, 0.2188], ["Y", "3a", 0, 0, 0.7207], ["Zr", "3a", 0, 0, 0.5086], ["O", "9b", 0.01, 0.3697, 0.7807], ["O", "9b", 0.0586, 0.6748, 0.2741]], "relaxed_in": "r²SCAN", "starting_structure": "a calculated one from the Alexandria database"}, "values": {"host_band_gap_eV": 6.23, "stable_charges": null, "transition_levels": [{"charges": "+1/0", "above_valence_band_eV": 1.1, "below_conduction_band_eV": 5.13}, {"charges": "0/-1", "above_valence_band_eV": null, "below_conduction_band_eV": null}, {"charges": "-1/-2", "above_valence_band_eV": null, "below_conduction_band_eV": null}, {"charges": "-2/-3", "above_valence_band_eV": 1.92, "below_conduction_band_eV": 4.31, "kind": "hole localised at the defect"}], "formation_energy_with_fermi_level_at_valence_band_top_eV": {"+1": 4.63, "0": 5.73, "-1": null, "-2": 8.55, "-3": 10.47}, "formation_energy_with_fermi_level_in_mid_gap_eV": 1.12, "growth_for_these_energies": {"favours_the_defect": "most", "chemical_potentials_from_elements_at_0_K_eV": {"Y": -8.03}, "in_equilibrium_with": ["the phases into which the crystal would decompose, in its place", "O₂ gas at 1000 K and 1 bar", "solid Y₂O₃ from the Materials Project"]}, "opposite_growth": {"chemical_potentials_from_elements_at_0_K_eV": {"Y": -1.17}, "in_equilibrium_with": ["the phases into which the crystal would decompose, in its place", "solid Y₂O₃ from the Materials Project", "solid CaZrO₃ from the Materials Project", "solid Zr₂O from OQMD", "solid Ca₂ZrO₄ (structure by analogy)"], "adds_to_formation_energy_eV": 6.86}, "unpaired_electrons": {"+1": 0, "0": 1, "-1": 0, "-2": 1, "-3": 0}, "capture_of_a_carrier": {"charge_before": -2, "captures": "electron", "zero_phonon_line_eV": 4.31, "relaxation_energy_eV": 1.21, "mean_phonon_energy_meV": 49, "huang_rhys_factor": 25.0, "classical_barrier_to_nonradiative_capture_eV": 1.98, "emission_peak_if_radiative_eV": 3.1, "emission_width_at_300_K_eV": 0.67}}, "ground_state": {"method": "r²SCAN", "program": "our DFT code", "energy_above_hull_meV_per_atom": 43, "magnetic_order": "none"}, "notes_on_the_results": {"notes": ["Charges from +3 to −3 were calculated, in a supercell of 60 atoms whose images lie 10.0 Å apart. There, at one mean-value k-point, away from Γ, VASP relaxed 44 defect structures with PBEsol, and then, with r²SCAN, the best at each charge that the defect held. A relaxation stops, often at its first step in the second functional, once it is predicted to gain under 4 meV more in the first or 8 meV in the second, and that gain is counted. One that runs out of steps may have up to 50 meV left. The size correction (after Kumagai and Oba) uses a static permittivity of 14.8 to 15.3 by axis. Of two sites it is on the one that is lowest at a charge of −3, by 0.53 eV in PBEsol. Its other charges were started only there, and on another site its levels may differ.", "Aligned by the mean electrostatic potential, HSE06's valence-band top lies 0.75 eV below r²SCAN's, and its conduction-band bottom 0.30 eV above r²SCAN's, whose gap is 5.17 eV with the supercell's settings. Unless it is said below, a deep level stays put while those edges move, so its depth changes by that edge's shift.", "The charges' crossing (0/−3) lies 1.58 eV above the valence-band top. At the level (−2/−3) the hole is localised on a single O (one with 1 Ca, 1 Y and 1 Zr neighbours). Its energy is taken from the orbital that it empties, in the distorted cell with that orbital filled, since r²SCAN would spread it out, and moves with the valence-band top from r²SCAN to HSE06.", "At a charge of −3, its 6 nearest O (at first 2.27 to 2.32 Å away) move about 0.3 Å outwards. At a charge of 0, with one unpaired electron and 89% of the atoms' spin on two O, one O atom nearby moves 1.0 Å, and then has 1 O at 1.35 Å, while one other O atom moves 0.9 Å. At a charge of +1, one O atom nearby moves 2.1 Å, into the empty site, and then has 2 O at 1.48 Å. At a charge of +3, one O atom nearby moves 2.3 Å, into the empty site, and then has 1 O at 1.38 Å, and 4 atoms have between them formed 2 O–O bonds of 1.38 to 1.42 Å. At a charge of −2 the defect has the localised hole. 77% of its orbital is on one O. The O's bond to Zr, of 2.04 Å, lengthens by 0.20 Å, its bond to Y, of 2.13 Å, lengthens by 0.14 Å, and its bond to Ca, of 2.20 Å, lengthens by 0.08 Å.", "At a charge of −1 it or the atoms near it can rearrange, but the best such structure that was found misses being stable by 0.14 eV where it comes nearest: its 6 nearest O (at first 2.27 to 2.32 Å away) move by up to 0.4 Å outwards and 0.3 Å inwards, and two O have formed a bond of 1.52 Å.", "These energies put the crystal 43 meV per atom above its competing phases of other formulas, so it is taken as level with them, which narrows the chemical potentials' range or fixes them.", "At a charge of −2 the defect can capture an electron from the conduction-band bottom, which frees 4.31 eV. The atoms then move, by 2.7 amu^½ Å in mass-weighted distance, and give 1.21 eV to phonons, so the emission peaks at 3.10 eV. Of that relaxation, 0.36 eV is the correction for the cell's size, mostly for the ions' polarisation beyond it. The motion and its forces are only those within the cell. By the forces that set off that motion, the phonons' mean energy is 49 meV, and so the Huang–Rhys factor is 25. That makes the band 0.57 eV wide at half its height in the cold, and 0.67 eV at 300 K. The two states' parabolas cross 2.0 eV up, which is the classical barrier to capture without light. Any error in HSE06's gap passes into these energies. Stiff modes rule the phonons' mean energy, so the Huang–Rhys factor is a lower bound. The electron is taken from its band's edge, though by this method it first traps itself in this crystal, by 0.60 eV, which would lower the zero-phonon line by as much. In our tests in GaN, this method's emission peaks were 0.15 to 0.9 eV too low.", "These further numbers aren't settled. A state at a charge of +2 isn't counted, since this method can't put a further, loosely held hole on the same footing as the trapped first one. If it is counted, then by r²SCAN's own states, at +3, +2, +1, 0, −1, −2 and −3, without the trapped one, (+3/+2) lies 0.32 eV above the valence-band top, and (+2/+1) lies 0.71 eV above the valence-band top.", "At a charge of +3, but for the move of the valence-band top to HSE06's, holes are bound hardly more deeply than in the perfect crystal, if at all, and may lie on the host. So that charge isn't counted. The closed shell at a charge of −1 came out unstable beside a stable open one, from whose structure it wasn't started. So a lower form or spin of it may have been missed, and its energy and levels aren't settled. With the Fermi level at the valence-band top, Ca on Y's site and a distant vacancy of Ca together cost 1.7 eV less, so there this vacancy may turn into such a pair. By this method a hole also traps itself in the perfect crystal, by 0.76 eV, so no more than the rest of its depth binds it to the defect. Whether a charge more positive than +1 is stable isn't known, since that turns on an energy that this method can't give.", "These numbers aren't settled, and are only for information. The charges that came out stable are +3, +1, 0, −2 and −3. With the Fermi level at the valence-band top, the formation energy came out at 3.60 eV at a charge of +3 and 7.28 eV at −1. Counted from the valence-band top, the runs put the level (+3/+1) at 0.52 eV and the level (0/−2) at 1.41 eV.", "O₂ is taken as no richer than at 1000 K and 1 bar, and all else is at 0 K. With the Fermi level less than 2.74 eV below the conduction-band bottom its energy is below zero, so it would form until it had pushed the Fermi level back.", "The size correction reaches 1.9 eV, so the energy at a charge of −3 is less sure. Only the nearest neighbours are listed, so longer bonds may be left out. HSE06 often makes so wide a gap too narrow, by a few tenths of an eV or, in the widest, by over 2 eV, so levels may lie further from one edge or both than is given, and one just inside the true gap may be missed. The edges' error also passes into the formation energies of charged states, and of those with a shallow or localised carrier."]}, "run_times": {"this_property": ["Our DFT code, r²SCAN single point (10 atoms, 4×4×4 k-mesh): 6 s on 4 vCPUs (AMD EPYC).", "Our DFT code, HSE06 single point with band energies (10 atoms, 50 k-points, bands at 6 k-points): 74 s on 16 vCPUs (AMD EPYC).", "Our DFT code, r²SCAN single point with band energies (10 atoms, 5×5×5 k-mesh, bands at 4 k-points): 5 s on 4 vCPUs (AMD EPYC).", "Our DFT code, r²SCAN DFPT Γ-point phonons, permittivity and Born charges with their ground state (10 atoms, 4×4×4 k-mesh, further k-points of its own for the field's response): 19 s on 16 vCPUs (AMD EPYC).", "pydefect, finite-size charge corrections, 56 runs: 2 to 4 s each on 4 vCPUs, summing to 2.1 min.", "Its runs, timed or not, include those on the perfect crystal, and any on an element, but not those behind its hull of competing phases."]}}